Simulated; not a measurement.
{"formula": "Na6CdBr2Cl6", "space_group": "Fm-3m", "property": "band gap", "method": {"name": "HSE06, without phonons or spin–orbit coupling, but for the values that name the coupling", "program": "dft"}, "structure": {"cell": {"a": 11.334}, "sites": [["Na", "24d", 0, 0.25, 0.25], ["Cd", "4a", 0, 0, 0], ["Br", "8c", 0.25, 0.25, 0.25], ["Cl", "24e", 0.234, 0, 0]], "relaxed_in": "r²SCAN+rVV10", "starting_structure": "a calculated one, made by putting other elements into a structure from the Materials Project or the Crystallography Open Database and relaxing it with the learned potential PET-OMat"}, "values": {"band_gap_eV": 5.57, "gap_type": "direct", "valence_top_at": "Γ", "conduction_bottom_at": "Γ", "least_direct_gap_eV": 5.57, "band_gap_with_spin_orbit_eV": 5.56}, "ground_state": {"method": "r²SCAN+rVV10", "program": "dft", "energy_above_hull_meV_per_atom": 24, "band_gap_eV": 4.79, "magnetic_order": "none"}, "notes_on_the_results": {"notes": ["The gap with spin–orbit coupling is HSE06's, less the 0.01 eV that the coupling takes from the gap in r²SCAN on this structure."], "on_the_method": {"known_error": "In our tests on ten ionic halides to which it gave 4 to 6 eV, HSE06 was 1.1 to 2.6 eV narrower than the measured band gap."}}, "run_times": {"this_property": ["HSE06 single point with band energies (15 atoms, 16 k-points, bands at 2 k-points): 12 s on 16 vCPUs (Intel Xeon).", "r²SCAN single point, 2 runs (15 atoms): 8 s (3×3×3 k-mesh) and 10 s (5×5×5 k-mesh) on 4 vCPUs (Intel Xeon).", "r²SCAN single point with band energies, 2 runs (15 atoms, 3×3×3 k-mesh): 6 s (bands at 2 k-points) and 11 s (bands at 22 k-points) on 4 vCPUs (Intel Xeon).", "r²SCAN+SOC single point with band energies (15 atoms, 3×3×3 k-mesh, with a search for the band edges over many further k-points): 9 s on 16 vCPUs (Intel Xeon).", "Together these used 7.9 vCPU-minutes.", "Of these, the runs added for a study of the band edges with spin–orbit coupling (methods run: r²SCAN, r²SCAN+SOC) used 4.7 vCPU-minutes.", "A calculation may also rest on runs that weren't added for it."]}}